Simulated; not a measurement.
{"formula": "EuTl2", "space_group": "P6_3/mmc", "property": "Bader charges", "method": {"name": "r²SCAN, with Bader's analysis of the density", "program": "our DFT code", "known_error": "In our tests on over 100 crystals, our DFT code's and VASP's mean charges of an element differed by 0.01 e in the median, and by about 0.3 e at most, in perchlorates, where our DFT code's match a calculation with all the electrons."}, "notes": ["A Bader charge is not an oxidation state: in a salt it's usually smaller, and in an alloy it also counts how the atoms share the space.", "Our own script averages the atoms' charges, and gives any maximum of the density on a bond between two like atoms of a non-metal or metalloid to those atoms.", "Electrons between the atoms, as in an electride, count as an atom's unless the density has a maximum there.", "The values leave out spin–orbit coupling.", "The remaining notes are on the crystal's structure and ground state.", "r²SCAN puts Eu's filled 4f levels too high, which narrows the gap of a compound of divalent Eu or closes it, and its volume can be 5% too small.", "r²SCAN can choose the wrong magnetic order in a metal."], "caution": "The crystal's structure or ground state is in some doubt; see the notes after the results.", "structure": {"cell": {"a": 5.083, "c": 8.076}, "sites": [["Eu", "2b", 0, 0, 0.25], ["Tl", "4f", "1/3", "2/3", 0.0487]], "relaxed_in": "r²SCAN", "starting_structure": "a measured one from the Crystallography Open Database"}, "values": {"mean_charges_e": {"Eu": 1.24, "Tl": -0.62}, "mean_basin_volumes_Å3": {"Eu": 23.5, "Tl": 33.4}}, "ground_state": {"method": "r²SCAN", "program": "our DFT code", "energy_above_hull_meV_per_atom": 0, "magnetic_order": "antiferromagnetic"}, "notes_on_the_results": {"notes": ["The remaining notes are on the crystal's structure and ground state.", "Learned potentials relaxed some other structures of this formula and put them higher, and DFT didn't calculate them, so one may still be lower.", "Spin–orbit coupling takes the ground state's density of states at the Fermi level from 0.20 to 0.26 per eV per atom."]}, "run_times": {"this_property": ["Our DFT code, r²SCAN single point with Bader charges (12 atoms, 300 k-points, spin-polarised): 36 s on 16 vCPUs (AMD EPYC)."]}}